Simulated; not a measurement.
{"formula": "Cu6NbVTe8", "space_group": "P-42m", "property": "point defect", "of": {"defect": "N on Te's site", "site": ["Te", "4n", 0.252, 0.252, 0.3745]}, "method": {"name": "r²SCAN+rVV10 supercell at one k-point, searched from several starting structures in PBEsol, corrected for its size, and set against HSE06's band edges", "program": "VASP 6.6.1, with our DFT code for the band edges and the permittivity, and pydefect 0.10.1 for the correction", "known_error": "Twenty-four acceptors' levels were 0.26 eV from measured ones on average, and mostly too deep; formation energies were 0.5 eV off for Schottky and Frenkel pairs, nearly all in halides, and a like calculation of neutral oxygen vacancies was 0.8 eV off."}, "notes": ["Charges from +3 to −1 were calculated, in a supercell of 64 atoms whose images lie 11.8 Å apart. There, at one mean-value k-point, away from Γ, VASP relaxed 15 defect structures with PBEsol, and then, with r²SCAN+rVV10, the best at each charge that the defect held. A relaxation stops, often at its first step in the second functional, once it is predicted to gain under 4 meV more in the first or 8 meV in the second, and that gain is counted. One that runs out of steps may have up to 50 meV left. The size correction (after Kumagai and Oba) uses a static permittivity of 10.5 to 10.6 by axis. Of two sites it is on the one that is lowest at a charge of −1, by 0.36 eV in PBEsol. Its other charges were started only there, and on another site its levels may differ.", "N₂ is taken as no richer than at 1000 K and 1 bar, and all else is at 0 K.", "The remaining notes are on the crystal's structure and ground state.", "r²SCAN+rVV10 puts Cu's and Ag's filled d levels too high, so such a compound's gap is typically 0.6 to 1.1 eV too narrow, and can close."], "caution": "Some of these results are doubtful; see the notes after them.", "structure": {"cell": {"a": 5.877, "c": 11.739}, "sites": [["Cu", "2e", 0.5, 0, 0], ["Cu", "2f", 0.5, 0, 0.5], ["Cu", "2g", 0, 0, 0.2506], ["Nb", "1a", 0, 0, 0], ["V", "1c", 0, 0, 0.5], ["Te", "4n", 0.252, 0.252, 0.3745], ["Te", "4n", 0.2606, 0.2606, 0.8691]], "relaxed_in": "r²SCAN+rVV10", "starting_structure": "a guess, made by putting other elements into another crystal's structure, and relaxing or resizing it with learned potentials"}, "values": {"host_band_gap_eV": 1.35, "stable_charges": [0, -1], "transition_levels": [{"charges": "0/-1", "above_valence_band_eV": 0.09, "below_conduction_band_eV": 1.26, "kind": "probably a shallow acceptor"}], "formation_energy_with_fermi_level_at_valence_band_top_eV": {"0": 2.65, "-1": 2.75}, "formation_energy_with_fermi_level_in_mid_gap_eV": 2.07, "growth_for_these_energies": {"favours_the_defect": "most", "chemical_potentials_from_elements_at_0_K_eV": {"N": -1.07, "Te": 0.0}, "in_equilibrium_with": ["solid Cu₃NbTe₄ from the Materials Project", "solid CuTe from the Materials Project", "solid VN from the Materials Project"]}, "unpaired_electrons": {"0": 1, "-1": 0}}, "ground_state": {"method": "r²SCAN+rVV10", "program": "our DFT code", "energy_above_hull_meV_per_atom": 0, "magnetic_order": "none"}, "notes_on_the_results": {"notes": ["Aligned by the mean electrostatic potential, HSE06's valence-band top lies 0.33 eV below r²SCAN+rVV10's, and its conduction-band bottom 0.23 eV above r²SCAN+rVV10's, whose gap is 0.79 eV with the supercell's settings. These values leave out spin–orbit coupling, which narrows the ground state's gap by 0.08 eV. Unless it is said below, a deep level stays put while those edges move, so its depth changes by that edge's shift.", "At a charge of 0 the hole has a wide orbital made of the band's own states, so that hole's energy is counted from the valence-band top, and moves with it from r²SCAN to HSE06.", "At a charge of −1, it has 1 V at 1.74 Å and 3 Cu at 2.02 Å, where Te had 3 Cu at 2.55 Å and 1 V at 2.56 Å, and lies 0.8 Å off the site. At a charge of 0, with one unpaired electron and 50% of the atoms' spin on two Te, four Cu, one V and one N, it has 1 V at 1.74 Å and 3 Cu at 2.01 Å, where Te had 3 Cu at 2.55 Å and 1 V at 2.56 Å, and lies 0.8 Å off the site.", "With the Fermi level at the valence-band top, the formation energy is 2.92 eV at a charge of +1. By these runs that charge is never stable, and in a larger cell the defect may not keep it.", "The level (0/−1) is probably shallow, since nearly all of its depth is the correction for the cell's size. Only the nearest neighbours are listed, so longer bonds may be left out."]}, "run_times": {"this_property": ["Our DFT code, r²SCAN single point, 2 runs (16 atoms): 22 s (32 k-points) and 39 s (100 k-points) on 4 vCPUs (AMD EPYC).", "Our DFT code, r²SCAN single point with band energies (16 atoms, 64 k-points, bands at 59 k-points): 23 s on 16 vCPUs (AMD EPYC).", "Our DFT code, r²SCAN single point with band energies, 2 runs (16 atoms): 32 s (64 k-points, bands at 13 k-points) and 33 s (75 k-points, bands at 4 k-points) on 4 vCPUs (AMD EPYC).", "Our DFT code, HSE06 single point with band energies (16 atoms, 75 k-points, bands at 5 k-points): 3.9 min on 32 vCPUs (AMD EPYC).", "Our DFT code, r²SCAN DFPT Γ-point phonons, permittivity and Born charges with their ground state (16 atoms, 64 k-points, further k-points of its own for the field's response): 2.1 min on 16 vCPUs (AMD EPYC).", "pydefect, finite-size charge corrections, 16 runs: 2 to 4 s each on 4 vCPUs (Intel Xeon), summing to 36 s.", "Its runs, timed or not, include those on the perfect crystal, and any on an element, but not those behind its hull of competing phases."]}}